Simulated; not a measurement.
{"formula": "Bi2MnPtO8", "space_group": "Cmmm", "property": "electric field gradients and quadrupole couplings", "method": {"name": "r²SCAN", "program": "dft", "known_error": "In our tests on 74 crystals, none a known magnet or with a U, 83 quadrupole couplings lay typically 10% from the measured ones, but small ones can be far off, and in four salts with nearly degenerate d orbitals Fe's Mössbauer splittings were mostly 1.6 to 3 times too large."}, "notes": ["The gradients are for atoms at rest. Vzz is the tensor's principal value of largest size. A coupling is the size of eQVzz/h, for the isotope's tabulated quadrupole moment Q (Stone, IAEA, INDC(NDS)-0833, 2021, and for Bi arXiv:2503.19488). A site's number counts its element's sites in the structure's order. The gradients are calculated with harder PAW data than usual, which can change the gradients at elements other than Bi by about a tenth.", "Spin–orbit coupling is left out, which can move the gradients at and beside Bi and Pt. In our tests it moved some heavy elements' by next to nothing, and Bi's in Bi₂Se₃ by over half.", "The gradients are those of the magnetic state, whose order, uneven filling of the orbitals or slight distortion can give a site a gradient or an asymmetry that the structure's symmetry forbids. Where it makes a site's atoms differ, the largest is given. An NQR line leaves out the hyperfine field of that order, which would split it.", "The remaining notes are on the crystal's structure and ground state.", "Without a U, r²SCAN can turn an insulating oxide or halide with moments into a metal.", "r²SCAN can give a metal moments that are too large, or that the real one lacks, and can choose the wrong order."], "caution": "Some of these results are doubtful; see the notes after them.", "values": {"sites": {"Bi": {"Vzz_1e21_V_per_m2": 8.36, "asymmetry": 0.1, "Vzz_axis": "along a", "isotope": "209Bi", "quadrupole_coupling_size_MHz": 85.3, "highest_NQR_line_MHz": 14.2}, "Mn": {"Vzz_1e21_V_per_m2": 3.19, "asymmetry": 0.25, "isotope": "55Mn", "quadrupole_coupling_size_MHz": 25.4, "highest_NQR_line_MHz": 7.53}, "Pt": {"Vzz_1e21_V_per_m2": null}, "O1": {"Vzz_1e21_V_per_m2": -11.6, "asymmetry": 0.11, "isotope": "17O", "quadrupole_coupling_size_MHz": 7.2, "highest_NQR_line_MHz": 2.15}, "O2": {"Vzz_1e21_V_per_m2": -14.3, "asymmetry": 0.25, "isotope": "17O", "quadrupole_coupling_size_MHz": 8.86, "highest_NQR_line_MHz": 2.62}, "O3": {"Vzz_1e21_V_per_m2": -15.0, "asymmetry": 0.39, "isotope": "17O", "quadrupole_coupling_size_MHz": 9.27, "highest_NQR_line_MHz": 2.7}}}, "structure": {"cell": {"a": 6.698, "b": 6.755, "c": 6.61}, "sites": [["Bi", "4k", 0, 0, 0.2471], ["Mn", "2b", 0.5, 0, 0], ["Pt", "2c", 0.5, 0, 0.5], ["O", "4g", 0.2157, 0, 0], ["O", "4h", 0.2053, 0, 0.5], ["O", "8n", 0, 0.3248, 0.2444]], "relaxed_in": "r²SCAN", "starting_structure": "a calculated one from the Alexandria database"}, "ground_state": {"method": "r²SCAN", "program": "dft", "energy_above_hull_meV_per_atom": 176, "magnetic_order": "antiferromagnetic"}, "notes_on_the_results": {"notes": ["In 10²¹ V/m², Vzz comes out as −21.0 (asymmetry 0.18) at Pt. That isn't given as a value, since it's what is left of large parts that cancel, on which our codes have disagreed.", "By Löwdin's projections, Bi's p orbital along the axis of Vzz holds 0.53 electrons, and the two across it 0.54 each on average. These counts move charge from anions to cations, so they compare only between sites with like neighbours, and to about 0.03 electron. In our tests an imbalance of under 0.2 electron followed the gradient poorly.", "At Mn, O1, O2 and O3, a coarser mesh of k-points may change the gradient by up to a quarter, or by 0.04 × 10²¹ V/m² where it is small."]}, "run_times": {"this_property": ["r²SCAN single point with electric field gradients, 2 runs (24 atoms, spin-polarised, 800 eV cutoff): 90 s (288 k-points) and 1.8 min (640 k-points) on 16 vCPUs (AMD EPYC).", "r²SCAN single point (24 atoms, 288 k-points, spin-polarised): 46 s on 16 vCPUs (AMD EPYC).", "Together these used 65 vCPU-minutes."]}}